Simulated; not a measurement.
{"formula": "YZr5O12", "space_group": "P1", "property": "surface energy and band edges", "of": {"face": "(0 1 0)", "terminations": ["O, with ZrO at 0.19 Å, Zr at 0.33 Å and O at 0.51 Å beneath it as cut", "YO3, with Zr at 0.27 Å beneath it as cut"]}, "method": {"name": "r²SCAN on a slab, with HSE06 for the band edges that are marked so", "program": "dft"}, "notes": ["The cut breaks 13.0 Zr–O (2.06 to 2.27 Å) and 5.2 Y–O (2.23 to 2.30 Å) bonds per nm², for the two new faces together.", "The slab's two sides differ, so its energy and stress are their means, and any pair of numbers is in the order of the terminations.", "The slab is bare and stoichiometric. A learned potential (PET-OMat) chose its cut and starting positions, from which r²SCAN relaxed it, with its middle held.", "The remaining notes are on the crystal's structure and ground state.", "Where the moments lie on non-metals, the gap in r²SCAN can be far narrower than a hybrid functional's.", "r²SCAN can choose the wrong magnetic order, or give one to a crystal that really has none."], "caution": "Some of these results are doubtful; see the notes after them.", "values": {"mean_surface_energy_J_per_m2": null, "ionisation_energy_eV": null, "electron_affinity_eV": null}, "structure": {"cell": {"a": 5.208, "b": 6.372, "c": 7.371, "alpha": 107.68, "beta": 90.59, "gamma": 113.01}, "sites": [["Y", "1a", 0, 0, 0], ["Zr", "1a", 0.0631, 0.0391, 0.5143], ["Zr", "1a", 0.346, 0.7063, 0.1787], ["Zr", "1a", 0.3553, 0.6761, 0.6393], ["Zr", "1a", 0.6889, 0.318, 0.839], ["Zr", "1a", 0.6961, 0.3375, 0.3588], ["O", "1a", 0.0029, 0.6427, 0.9738], ["O", "1a", 0.0753, 0.6946, 0.4027], ["O", "1a", 0.2668, 0.974, 0.7522], ["O", "1a", 0.2939, 0.0556, 0.2571], ["O", "1a", 0.3798, 0.399, 0.0015], ["O", "1a", 0.453, 0.3384, 0.6125], ["O", "1a", 0.5006, 0.5799, 0.3836], ["O", "1a", 0.532, 0.7352, 0.9198], ["O", "1a", 0.7491, 0.9858, 0.3006], ["O", "1a", 0.7742, 0.0038, 0.7105], ["O", "1a", 0.804, 0.2677, 0.0912], ["O", "1a", 0.9709, 0.3797, 0.5941]], "relaxed_in": "r²SCAN", "starting_structure": "a calculated one from the Alexandria database", "slab": {"atoms": 216, "thickness_A": 16.6, "surface_cell": {"a": 8.98, "b": 17.34, "gamma": 99.7}}}, "ground_state": {"method": "r²SCAN", "program": "dft", "energy_above_hull_meV_per_atom": 87, "magnetic_order": "ferromagnetic"}, "notes_on_the_results": {"notes": ["The slab, or the cell that it's set against, may not have kept the crystal's state of spins and orbitals, since the slab has under a quarter of that cell's gap. So its figures are unreliable, and none is given as a value.", "The remaining notes are on the crystal's structure and ground state.", "The crystal's relaxation began in space group C2 with 18 atoms in the primitive cell, and didn't keep that symmetry."], "on_the_method": {"known_error": "None applies, since it gives no value."}}, "run_times": {"this_property": ["The learned potential PET-OMat, first guess at the structure, which DFT may not use (72 atoms): 15 s on 4 vCPUs (Intel Xeon).", "The learned potential PET-OMat, screening and relaxations of candidate slabs, 9 runs: from 8 s (at most 96 atoms) to 5.4 min (at most 200 atoms, 1 face) on 16 vCPUs, summing to 24 min.", "r²SCAN single point, 17 runs (spin-polarised): from 1.8 min (144 atoms, 6 k-points, cell with vacuum) to 17 min (216 atoms, 10 k-points, cell with vacuum) on 16 vCPUs, summing to 2.1 h.", "r²SCAN single point, 10 runs (spin-polarised): from 7.3 min (72 atoms, 336 k-points) to 27 min (216 atoms, 27 k-points, cell with vacuum) on 32 vCPUs (Intel Xeon), summing to 2.5 h.", "r²SCAN relaxation in a fixed cell (144 atoms, 6 k-points, spin-polarised, cell with vacuum, 10 steps): 11 min on 16 vCPUs (Intel Xeon).", "r²SCAN relaxation in a fixed cell, 2 runs (15 k-points, spin-polarised, cell with vacuum): 15 min (144 atoms, 6 steps) and 50 min (216 atoms, 12 steps) on 32 vCPUs (Intel Xeon).", "HSE06 single point with band energies (18 atoms, 48 k-points, bands at 3 k-points, spin-polarised): 1.8 min on 16 vCPUs (Intel Xeon).", "r²SCAN single point with band energies, 2 runs (18 atoms, bands at 1 k-point, spin-polarised): 11 s (48 k-points) and 22 s (112 k-points) on 16 vCPUs (Intel Xeon).", "HSE06 single point (144 atoms, 6 k-points, spin-polarised, cell with vacuum): 21 min on 32 vCPUs (Intel Xeon).", "Together these used 169 vCPU-hours.", "These runs were for 7 cuts of its faces together."]}}